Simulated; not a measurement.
{"formula": "DyNbO4", "space_group": "C2/c", "property": "large polarons", "method": {"name": "r²SCAN, by Fröhlich's model and Feynman's solution of it, from the band masses, the Born charges and the vibrations at Γ", "program": "our DFT code", "known_error": "In our tests on six simple semiconductors and halides, the electrons' coupling lay within 20% of the value that follows from measurements in five (listed by Devreese, arXiv:cond-mat/0004497) and was half of it in CuCl (whose measured phonon we took from memory), and holes, edges of d or f bands and compounds of Pb, Bi or Po weren't tested; none of those tests used our PAW files with 4f in the core."}, "notes": ["With 4f held in the core, the band edges are those of the other electrons, and the real crystal may have a 4f level between them.", "Masses are in electron masses, at the polar phonons' energy from each band edge, and α is the Fröhlich coupling. The model leaves out short-range forces, which can trap a carrier whatever its α.", "Here k is in the reciprocal vectors of the cell that is given.", "The remaining notes are on the crystal's structure and ground state.", "Dy is calculated as trivalent, with its 4f electrons held in the core, so their moment and levels are left out. Its PAW file is pslibrary's, regenerated with an added f projector that was set by agreement with VASP.", "The gap in r²SCAN is usually too narrow, but the 4f levels that are left out, above all Pr's and Tb's, can really lie inside a wide gap, and make the real one narrower still."], "structure": {"cell": {"a": 7.08, "b": 10.964, "c": 5.09, "beta": 131.88}, "sites": [["Dy", "4e", 0, 0.1283, 0.25], ["Nb", "4e", 0, 0.6084, 0.25], ["O", "8f", 0.1606, 0.2893, 0.6616], ["O", "8f", 0.2475, 0.4676, 0.2017]], "relaxed_in": "r²SCAN", "starting_structure": "a calculated one from the Materials Project"}, "values": {"electron_frohlich_coupling": null, "electron_polaron_binding_meV": null, "electron_polaron_mass_m_e": null, "hole_frohlich_coupling": 3.8, "hole_polaron_binding_meV": 269, "hole_polaron_mass_m_e": 6.5, "mean_longitudinal_polar_phonon_meV": 67}, "ground_state": {"method": "r²SCAN", "program": "our DFT code", "energy_above_hull_meV_per_atom": 0, "magnetic_order_without_4f_moments": "none"}, "notes_on_the_results": {"notes": ["ε∞ is 4.50 and ε₀ is 19.4, and 1/ε∞ − 1/ε₀, as a mean over directions, is 0.168. The longitudinal polar modes that screen most lie between 31 and 103 meV. One mean stands for them only roughly.", "Electrons, at a point near k = (0.1, 0, 0.39): the conductivity mass is 2.1, and α uses ⟨√m⟩² = 2.0. Summed over the polar modes, α is 3.48, and with a mean phonon of 67 meV the length √(ħ/2mω) is 5.3 Å. The polaron is bound by 246 meV, and its mass is 4.8. With the band's anisotropy, the coupling adds to the polaron's mass, to first order, as α = 3.84 would in a round band. By direction and band, the masses run from about 1.2 to 5.0 or more, so one mass stands for them only roughly. So heavy a carrier, with so short a length, may really be a small polaron, which this model doesn't describe. None of these numbers for the electrons counts as a value, since in r²SCAN another valley at the zone-boundary point k = (0, 1, 0), or a flat stretch of the band, lies within 0.05 eV of their edge, and the model leaves that out.", "Holes, at Γ: the conductivity mass is 2.3, and α uses ⟨√m⟩² = 2.4. Summed over the polar modes, α is 3.80, and with a mean phonon of 67 meV the length √(ħ/2mω) is 4.9 Å. The polaron is bound by 269 meV, and its mass is 6.5. With the band's anisotropy, the coupling adds to the polaron's mass, to first order, as α = 4.57 would in a round band. By direction and band, the masses run from about 0.99 to 7.0 or more, so one mass stands for them only roughly. So heavy a carrier, with so short a length, may really be a small polaron, which this model doesn't describe. The band is no ellipsoid, and by a rough estimate its warping could change the polaron's mass by a tenth to a fifth. Another valley at a point near k = (0.31, 1, −0.35), 0.12 eV further from the gap, is left out.", "Each band within 0.12 eV of an edge is calculated out to 0.4 Å⁻¹ from it, and interpolated smoothly between the calculated directions. The conductivity mass is from the carriers' mean squared speed in those bands, by Boltzmann's weights. Their kT is set to two fifths of the phonons' energy, so that a parabolic band's current would be carried at that energy.", "For the coupling and the range of masses, a band is taken as a parabola in each direction, which understates α and the polaron's mass where it flattens further out. Where it doesn't reach the phonons' energy, the parabola is fitted where it comes nearest to that, and is rough. In the coupling, a split-off band counts by its Boltzmann factor at 300 K, or is left out if it's over 0.04 eV away and flat in some direction. A polaron's mass is the conductivity mass times the factor that Feynman's whole solution gives for the ellipsoid that best fits its band."]}, "run_times": {"this_property": ["Our DFT code, r²SCAN DFPT Γ-point phonons, permittivity and Born charges with their ground state (12 atoms, 75 k-points): 6.0 min on 16 vCPUs (Intel Xeon).", "Our DFT code, r²SCAN single point with band energies (12 atoms, 75 k-points, bands at 197 k-points): 11 s on 16 vCPUs (Intel Xeon).", "Our DFT code, r²SCAN single point with band energies, 8 runs (12 atoms, 75 k-points): from 5 s (bands at 1 k-point) to 13 s (bands at 105 k-points) on 4 vCPUs (Intel Xeon), summing to 75 s.", "Together these used 1.7 vCPU-hours."]}}